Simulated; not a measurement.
{"formula": "Rb4ScPu3Se8", "space_group": "R-3m", "property": "effective masses", "method": {"name": "r²SCAN+rVV10 without spin–orbit coupling or phonons, as the bare bands' conductivity masses, averaged over each edge's carriers at 300 K", "program": "The DFT code and BoltzTraP2 26.3.1"}, "notes": ["A carrier's mass is the harmonic mean over directions.", "The distance to the next band is the least at one k-point, among the states within 0.1 eV of the edge.", "A density-of-states mass is that of one band with both spins which would hold as many carriers.", "Spin–orbit coupling splits a degenerate valence top, and can make the holes' density-of-states mass lighter.", "The moments are held in their order, which a real crystal may have lost at 300 K. Another order, even of nearly the same energy, can halve or double a heavy mass.", "Values are capped at 50 mₑ. A heavier mass is only rough, and the interpolation's noise can make it far too light.", "The calculated cell is nearly 4 copies of a smaller one. That folds the bands, so the next band can be the same one, brought from another wavevector.", "In reality an actinide's 5f bands are much changed by spin–orbit coupling and by correlation, which are left out, so the figures for any edge that is made of them are only a rough guide.", "The remaining notes are on the crystal's structure and ground state.", "A partly filled 5f shell has several states in r²SCAN, and a calculation can end in one that is up to 0.1 eV per atom above the lowest, with another gap and another ranking of the magnetic orders.", "r²SCAN puts the filled 5f levels of plutonium too high and the empty ones too low, so the real gap may be much wider than r²SCAN's.", "With spin–orbit coupling a gap in r²SCAN+rVV10 is usually too narrow, so it needn't be nearer the real one than the gap without.", "r²SCAN+rVV10 can choose the wrong magnetic order, or give one to a crystal that really has none."], "caution": "Some of these results are doubtful; see the notes after them.", "structure": {"cell": {"a": 8.479, "c": 23.584}, "sites": [["Rb", "3a", 0, 0, 0], ["Rb", "9e", 0.5, 0, 0], ["Sc", "3b", 0, 0, 0.5], ["Pu", "9d", 0.5, 0, 0.5], ["Se", "6c", 0, 0, 0.2342], ["Se", "18h", 0.1589, 0.8411, 0.5647]], "relaxed_in": "r²SCAN+rVV10", "starting_structure": "a calculated one from the Alexandria database"}, "values": {"electron_mass_mₑ": 11, "electron_masses_by_direction_mₑ": {"in the ab plane": 7.1, "along c": "over 50"}, "electron_density_of_states_mass_mₑ": 19, "effective_density_of_conduction_states_at_300_K_per_cm3": 2e+21, "distance_to_the_next_conduction_band_of_its_spin_eV": 0.0, "distance_to_the_conduction_bottom_of_the_other_spin_eV": 0.57, "hole_mass_mₑ": "over 50", "hole_masses_by_direction_mₑ": {"in the ab plane": 41, "along c": "over 50"}, "hole_density_of_states_mass_mₑ": 14, "effective_density_of_valence_states_at_300_K_per_cm3": 1.3e+21, "distance_to_the_next_valence_band_of_its_spin_eV": 0.0, "distance_to_the_valence_top_of_the_other_spin_eV": 1.25}, "ground_state": {"method": "r²SCAN+rVV10", "program": "dft", "energy_above_hull_meV_per_atom": 5, "magnetic_order": "ferromagnetic", "kind_of_order_is_decided_in_this_method": false}, "notes_on_the_results": {"notes": ["Electrons: 7.11 mₑ in the ab plane and 240 along c, with a harmonic mean of 10.5. Their density-of-states mass, that of one band with both spins which would hold as many carriers as all their valleys do, is 18.6 mₑ. At the edge's own wavevector, the next band of its spin lies 0.02 eV higher. Among the states within 0.1 eV of the edge, that vertical distance falls to zero. The other spin's edge lies about 0.57 eV higher.", "Holes: 41.4 mₑ in the ab plane and 250 along c, with a harmonic mean of 57. Their density-of-states mass, that of one band with both spins which would hold as many carriers as all their valleys do, is 14.2 mₑ. Two bands of one spin meet at the edge, to within 5 meV. The other spin's edge lies about 1.25 eV lower.", "The gap of these bands, 0.75 eV, is well under HSE06's, 2.13, so their edges may be other states than the real ones, or have other shapes.", "The remaining notes are on the crystal's structure and ground state.", "The ground state's moments on plutonium are the spins alone, without the orbital moments that spin–orbit coupling brings. The real moments on plutonium, and their order, may be quite different, or they may vanish.", "The magnetic order is undecided, since the lowest states are too close to rank with confidence."], "on_the_method": {"known_error": "We have no test on magnets or on bands as narrow as its electrons' and holes', whose masses depend strongly on the functional, and whose real carriers often hop as small polarons."}}, "run_times": {"this_property": ["r²SCAN+rVV10 single point with band energies, 6 runs (16 atoms, 98 k-points, spin-polarised): from 67 s (bands at 1 k-point) to 17 min (bands at 320 k-points) on 16 vCPUs (Intel Xeon), summing to 38 min.", "BoltzTraP2, band interpolation and Boltzmann transport (16 atoms, 17 bands, 352 irreducible k-points): 5 s on 4 vCPUs (AMD EPYC).", "Together these used 10 vCPU-hours."]}}